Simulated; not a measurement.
{"formula": "NaSn2(PO4)3", "space_group": "R-3c", "property": "point defect", "of": {"defect": "Cl on O's site", "site": ["O", "36f", 0.0222, 0.1887, 0.9146]}, "method": {"name": "r²SCAN supercell at one k-point, searched from several starting structures in PBEsol, relaxed in VASP, given its energies by single points in our DFT code, corrected for its size, and set against HSE06's band edges", "program": "VASP 6.6.1 for the supercells' structures, with our DFT code for their energies, our DFT code for the band edges and the permittivity, and pydefect 0.10.1 for the correction", "known_error": "Twenty donors' levels were 0.15 eV from measured ones on average, but the seven deeper than 0.1 eV were 0.4 off and the worst 1.4; formation energies were 0.5 eV off for Schottky and Frenkel pairs, nearly all in halides, and a like calculation of neutral oxygen vacancies was 0.8 eV off. All those tests but the oxygen vacancies' had VASP's energies for the supercells, and not our DFT code's. The cells weren't relaxed again in our DFT code, which would usually change the energies only slightly. A capture's relaxation and emission peak are more sensitive to that."}, "notes": ["Charges from +1 to −1 were calculated, in a supercell of 108 atoms whose images lie 8.9 Å apart. There, at one mean-value k-point, away from Γ, VASP relaxed twelve defect structures with PBEsol, and then, with r²SCAN, the best at each charge that the defect held. A relaxation stops, often at its first step in the second functional, once it is predicted to gain under 4 meV more in the first or 8 meV in the second, and that gain is counted. One that runs out of steps may have up to 50 meV left. The size correction (after Kumagai and Oba) uses a static permittivity of 6.2 to 6.7 by axis. Of two sites it is on the one that is lowest at a charge of +1, by 0.01 eV in PBEsol. Its other charges were started only there, and on another site its levels may differ.", "The remaining notes are on the crystal's structure and ground state.", "The gap in r²SCAN is typically 20 to 30% too narrow, by our tests."], "caution": "Some of these results are doubtful; see the notes after them.", "values": {"host_band_gap_eV": 5.36, "stable_charges": [1, -1], "transition_levels": [{"charges": "+1/-1", "above_valence_band_eV": 3.97, "below_conduction_band_eV": 1.39}], "formation_energy_with_fermi_level_at_valence_band_top_eV": {"+1": -1.24, "0": 2.92, "-1": 6.7}, "formation_energy_with_fermi_level_in_mid_gap_eV": 1.44, "growth_for_these_energies": {"favours_the_defect": "most", "chemical_potentials_from_elements_at_0_K_eV": {"Cl": -1.78, "O": -3.18}, "in_equilibrium_with": ["solid SnP₂O₇ from the Materials Project", "solid NaCl from the Materials Project", "solid Sn₂(PO₄)Cl from the Materials Project"]}, "capture_of_a_carrier": {"charge_before": -1, "captures": "hole", "zero_phonon_line_eV": 3.78, "relaxation_energy_eV": 1.41, "mean_phonon_energy_meV": 76, "huang_rhys_factor": null, "classical_barrier_to_nonradiative_capture_eV": 1.0, "emission_peak_if_radiative_eV": 2.37, "emission_width_at_300_K_eV": 0.81}}, "structure": {"cell": {"a": 8.673, "c": 22.231}, "sites": [["Na", "6b", 0, 0, 0], ["Sn", "12c", 0, 0, 0.1452], ["P", "18e", 0.2926, 0, 0.25], ["O", "36f", 0.0182, 0.2053, 0.1929], ["O", "36f", 0.0222, 0.1887, 0.9146]], "relaxed_in": "r²SCAN", "starting_structure": "a calculated one from the Materials Project"}, "ground_state": {"method": "r²SCAN", "program": "our DFT code", "energy_above_hull_meV_per_atom": 0, "magnetic_order": "none"}, "notes_on_the_results": {"notes": ["Aligned by the mean electrostatic potential, HSE06's valence-band top lies 0.88 eV below r²SCAN's, and its conduction-band bottom 0.28 eV above r²SCAN's, whose gap is 4.20 eV with the supercell's settings. These values leave out spin–orbit coupling, which hardly changes the ground state's gap. Unless it is said below, a deep level stays put while those edges move, so its depth changes by that edge's shift.", "The formation energies and levels are from single points in our DFT code with r²SCAN, at the same k-point, on the structures that VASP relaxed: the perfect cell's and the defect's at charges of +1, 0 and −1. The elements' energies are our DFT code's too, as the chemical potentials are. The structures, the spins, the orbitals that decide which states count and the relaxation that follows a capture are VASP's. So are r²SCAN's own gap and band edges above, and the energy by which the perfect crystal traps a carrier, which therefore compares only roughly with the energies here.", "The level (+1/−1) takes more than one electron at once (negative U), and there the charge 0 lies 0.19 eV higher.", "At a charge of +1, it has 1 P at 2.07 Å, 1 Sn at 2.68 Å and 1 Na at 2.87 Å, where O had 1 P at 1.53 Å, 1 Sn at 2.04 Å and 1 Na at 2.45 Å, and lies 0.8 Å off the site, and one O atom has moved 0.8 Å away from the defect's site. At a charge of −1, it has 1 Sn at 2.33 Å, 1 Na at 2.62 Å and 1 O at 2.66 Å, where O had 1 P at 1.53 Å, 1 Sn at 2.04 Å, 1 O at 2.44 Å and 1 Na at 2.45 Å (of which 1 P is now 3.34 Å away), and lies 0.9 Å off the site, and one P atom has moved 1.4 Å away from the defect's site.", "At a charge of −1 the defect can capture a hole from the valence-band top, which frees 3.78 eV. The atoms then move, by 11.1 amu^½ Å in mass-weighted distance, and give 1.41 eV to phonons, so the emission peaks at 2.37 eV. Of that relaxation, 0.33 eV is the correction for the cell's size, mostly for the ions' polarisation beyond it. The motion and its forces are only those within the cell. By the forces that set off that motion, the phonons' mean energy is 76 meV, and so the Huang–Rhys factor is 18. That makes the band 0.77 eV wide at half its height in the cold, and 0.81 eV at 300 K. The two states' parabolas cross 1.00 eV up, which is the classical barrier to capture without light. Any error in HSE06's gap passes into these energies. This capture is at the level (0/−1), 3.78 eV above the valence-band top and 1.58 eV below the conduction-band bottom. That isn't among the levels above, since the state at a charge of 0 misses being stable by 0.19 eV where it comes nearest. In that state, with one unpaired electron and 51% of the atoms' spin on one Sn, it has 1 P at 2.05 Å and 1 Na at 2.88 Å, where O had 1 P at 1.53 Å, 1 Sn at 2.04 Å and 1 Na at 2.45 Å (of which 1 Sn is now 3.01 Å away), and lies 1.3 Å off the site, and one O atom has moved 1.1 Å away from the defect's site. Stiff modes rule the phonons' mean energy, and far softer ones the atoms' motion, so that Huang–Rhys factor can't be trusted. The hole is taken from its band's edge, though by this method it first traps itself in this crystal, by 0.67 eV, which would lower the zero-phonon line by as much. In our tests in GaN, this method's emission peaks were 0.15 to 0.9 eV too low.", "Cl₂ and O₂ are taken as no richer than at 1000 K and 1 bar, and all else is at 0 K. With the Fermi level less than 1.24 eV above the valence-band top its energy is below zero, so it would form until it had pushed the Fermi level back. The supercell's shape and volume were held, and the strain around this Cl reaches its images, so the formation energies may be too high or too low.", "Only the nearest neighbours are listed, so longer bonds may be left out. HSE06 often makes so wide a gap too narrow, by a few tenths of an eV or, in the widest, by over 2 eV, so levels may lie further from one edge or both than is given, and one just inside the true gap may be missed. The edges' error also passes into the formation energies of charged states, and of those with a shallow or localised carrier.", "Another form of this crystal is 1 meV per atom lower, so this one may be unstable to a distortion that this supercell can't hold."]}, "run_times": {"this_property": ["Our DFT code, r²SCAN single point (36 atoms, 25 k-points): 17 s on 4 vCPUs (Intel Xeon).", "Our DFT code, HSE06 single point (36 atoms, 16 k-points): 93 s on 16 vCPUs (Intel Xeon).", "Our DFT code, r²SCAN single point with band energies (36 atoms, 50 k-points, bands at 4 k-points): 30 s on 16 vCPUs (Intel Xeon).", "Our DFT code, r²SCAN DFPT Γ-point phonons, permittivity and Born charges with their ground state (36 atoms, 25 k-points, further k-points of its own for the field's response): 47 s on 16 vCPUs (AMD EPYC).", "pydefect, finite-size charge corrections, 13 runs: 2 to 4 s each on 4 vCPUs (AMD EPYC), summing to 38 s.", "Our DFT code, r²SCAN single point, 4 runs (108 atoms, 1 k-point): from 25 s to 86 s (spin-polarised) on 4 vCPUs (Intel Xeon), summing to 3.5 min.", "Its runs, timed or not, include those on the perfect crystal, and any on an element, but not those behind its hull of competing phases."]}}